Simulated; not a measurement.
{"formula": "CrVSe4", "space_group": "P2/m", "property": "orbital make-up of the electronic states", "method": {"name": "r²SCAN+rVV10, with Löwdin's projections of the states", "program": "our DFT code", "known_error": "In our tests on 61 crystals, our DFT code and VASP agreed within 0.05 eV on a centre and 1 point on a share nine times in ten, but another choice of orbitals often changes a share by 10 to 60% of itself, and typically moves a centre by 0.1 eV, or by 0.3 for an early metal's d and 0.7 for a metal's p."}, "notes": ["Our DFT code projects the states on free atoms' orbitals, made orthogonal by Löwdin's method, and our own script averages over energy, so counts and shares are approximate.", "A shell's centre is the mean energy of the middle 80% of its filled states, over all its element's atoms, and its marks are the means around their 10% and 90% points. Its count includes its share of the bonds, so a formally empty shell has one too.", "Energies are from the Fermi level, and states are counted down to −17 eV. A shell may have gaps between its marks, so its centre is a mean and needn't be a level. Weight in a distant band can pull a mark far out, and the centre too.", "Densities of states are of both spins, and are converged to about 5%, except beside narrow peaks and in dips. Those at the Fermi level are averaged over about 0.1 eV, so beside a steep edge they take in its tail.", "The rest of the states lies in shells that aren't named, such as most elements' outer s, or in no orbital, as between the atoms. Most metals' empty p shells aren't projected on, so their neighbours' counts and shares take in part of that weight.", "These states are calculated without spin–orbit coupling, which would split Se 4p.", "The remaining notes are on the crystal's structure and ground state.", "Without a U, r²SCAN+rVV10 can turn an insulating sulfide or selenide with moments into a metal, as r²SCAN did GaV₄S₈ in our tests, though most such metals had no gap in HSE06 either.", "r²SCAN+rVV10 can give a metal moments that are too large, or that the real one lacks, and can choose the wrong order."], "caution": "The crystal's structure or ground state is in some doubt; see the notes after the results.", "values": {"filled_shells": {"Cr 3d": {"electrons_per_atom": 4.8, "centre_eV": -2.16, "lower_mark_eV": -5.1, "upper_mark_eV": -0.7}, "V 3d": {"electrons_per_atom": 3.7, "centre_eV": -2.35, "lower_mark_eV": -5.5, "upper_mark_eV": -0.4}, "Se 4p": {"electrons_per_atom": 4.4, "centre_eV": -2.91, "lower_mark_eV": -4.9, "upper_mark_eV": -1.0}}, "states_at_the_fermi_level_per_eV_per_atom": 0.49, "mean_states_per_eV_per_atom_in_ranges_from_the_fermi_level": {"−1.5 to 0 eV": 0.71, "−0.3 to 0 eV": 0.56, "0 to 0.3 eV": 0.49, "0 to 1.5 eV": 0.47}, "shares_at_the_fermi_level_percent": {"Se 4p": 47, "V 3d": 33, "Cr 3d": 16, "the rest": 3}, "states_at_the_fermi_level_per_eV_per_atom_of_its_element": {"Cr 3d": 0.48, "V 3d": 0.99, "Se 4p": 0.35}}, "structure": {"cell": {"a": 6.039, "b": 3.459, "c": 5.89, "beta": 89.94}, "sites": [["Cr", "1a", 0, 0, 0], ["V", "1e", 0.5, 0.5, 0], ["Se", "2m", 0.3328, 0, 0.7471], ["Se", "2n", 0.1683, 0.5, 0.2501]], "relaxed_in": "r²SCAN+rVV10", "starting_structure": "a calculated one from the Alexandria database"}, "ground_state": {"method": "r²SCAN+rVV10", "program": "our DFT code", "energy_above_hull_meV_per_atom": 43, "magnetic_order": "ferromagnetic", "kind_of_order_is_decided_in_this_method": false}, "notes_on_the_results": {"notes": ["Within 1.5 eV of the Fermi level the density of states, per eV and atom and averaged over about 0.1 eV, is highest (1.00) at −1.40 eV. Within 1.5 eV of the Fermi level it is lowest (0.23) at +1.40 eV.", "The remaining notes are on the crystal's structure and ground state.", "The crystal's relaxation moved far from the starting structure.", "The magnetic order is undecided, since the lowest states are too close to rank with confidence."]}, "run_times": {"this_property": ["Our DFT code, r²SCAN+rVV10 single point with density of states (6 atoms, 360 k-points, 2,299-point k-mesh for the density of states, spin-polarised): 65 s on 16 vCPUs (AMD EPYC)."]}}